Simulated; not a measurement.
{"formula": "RbKTl2Br4", "space_group": "P2/m", "property": "spin–orbit splittings at the band edges", "method": {"name": "r²SCAN with spin–orbit coupling", "program": "dft", "known_error": "In our tests on 11 semiconductors with no atom heavier than tellurium, r²SCAN's split-off energies were typically 5% under the measured ones (in Carrier and Wei, arXiv:cond-mat/0403409), while its gaps are usually too narrow, and its spin splittings have had only one test against measurement (Sakano et al., arXiv:1205.3005)."}, "notes": ["The bands, and so the gap, were made self-consistent with spin–orbit coupling, with no atom moved.", "The crystal has an inversion, which with time reversal keeps every level twofold, so no band's spins are split.", "Coordinates of k are in the reciprocal axes of the conventional cell.", "The remaining notes are on the crystal's structure and ground state.", "Without spin–orbit coupling, the gap in r²SCAN+rVV10 of a halide of Tl or Pb is typically about 10% too narrow.", "With spin–orbit coupling a gap in r²SCAN+rVV10 is usually too narrow, so it needn't be nearer the real one than the gap without."], "structure": {"cell": {"a": 8.176, "b": 4.695, "c": 8.141, "beta": 109.34}, "sites": [["Rb", "1a", 0, 0, 0], ["K", "1f", 0, 0.5, 0.5], ["Tl", "1e", 0.5, 0.5, 0], ["Tl", "1g", 0.5, 0, 0.5], ["Br", "2m", 0.2479, 0, 0.7438], ["Br", "2n", 0.252, 0.5, 0.2564]], "relaxed_in": "r²SCAN+rVV10", "starting_structure": "a calculated one from the Alexandria database"}, "values": {"r²SCAN_gap_without_the_coupling_eV": 3.63, "r²SCAN_gap_with_the_coupling_eV": 3.4, "valence_top_at": "zone-boundary point k = (0.5, 0, 0)", "conduction_bottom_at": "zone-boundary point k = (0.5, 0, 0)", "valence_spin_splitting_meV": 0, "valence_spin_splitting_coefficient_α_eV_Å": 0, "conduction_spin_splitting_meV": 0, "conduction_spin_splitting_coefficient_α_eV_Å": 0}, "ground_state": {"method": "r²SCAN+rVV10", "program": "dft", "energy_above_hull_meV_per_atom": 24, "magnetic_order": "none"}, "notes_on_the_results": {"notes": ["Without the coupling, neither edge is a threefold level that lies clear of the other bands, so no split-off energy is given."]}, "run_times": {"this_property": ["r²SCAN single point, 2 runs (8 atoms): 10 s (32 k-points) and 31 s (120 k-points) on 4 vCPUs (Intel Xeon).", "r²SCAN single point with band energies (8 atoms, 32 k-points, bands at 97 k-points): 11 s on 16 vCPUs (Intel Xeon).", "r²SCAN single point with band energies (8 atoms, 32 k-points, bands at 20 k-points): 14 s on 4 vCPUs (Intel Xeon).", "r²SCAN+SOC single point with band energies (8 atoms, 32 k-points, with a search for the band edges over many further k-points): 11 s on 16 vCPUs (Intel Xeon).", "Together these used 9.5 vCPU-minutes."]}}